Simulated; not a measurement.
{"formula": "BaCuPd2F8", "space_group": "P-1", "property": "band gap and magnetic moments under pressure", "method": {"name": "r²SCAN, from cells of slightly less and more volume with the shape and atoms relaxed, at 0 K", "program": "dft", "known_error": "In our tests of r²SCAN on nine mostly stiff crystals without moments, the gap's dE/d ln V was on average 1.0 eV from the measured one and its dE/dP 7 meV per GPa, though a soft crystal's error per GPa can be many times that, and those tests say nothing of a magnet's slopes."}, "notes": ["The remaining notes are on the crystal's structure and ground state.", "r²SCAN can choose the wrong magnetic order, or give one to a crystal that really has none."], "caution": "Some of these results are doubtful; see the notes after them.", "values": {"gap_slope_with_pressure_meV_per_GPa": 13.7, "gap_slope_with_log_volume_eV": -0.57, "least_direct_gap_slope_with_log_volume_eV": -0.48, "log_moment_slope_with_log_volume": 0.26, "hydrostatic_bulk_modulus_GPa": 41.4}, "structure": {"cell": {"a": 4.52, "b": 4.954, "c": 8.015, "alpha": 85.32, "beta": 91.62, "gamma": 86.61}, "sites": [["Ba", "1a", 0, 0, 0], ["Cu", "1b", 0, 0, 0.5], ["Pd", "2i", 0.4344, 0.4876, 0.2839], ["F", "2i", 0.1103, 0.7676, 0.3183], ["F", "2i", 0.2228, 0.7649, 0.7435], ["F", "2i", 0.3151, 0.23, 0.4684], ["F", "2i", 0.4594, 0.2643, 0.9066]], "relaxed_in": "r²SCAN", "starting_structure": "a calculated one from the Alexandria database"}, "ground_state": {"method": "r²SCAN", "program": "dft", "energy_above_hull_meV_per_atom": 63, "band_gap_eV": 1.01, "magnetic_order": "antiferromagnetic"}, "notes_on_the_results": {"notes": ["With 2% less and more volume (steps of 0.02 in ln V), and the shape and atoms relaxed, in the same magnetic order, the pressure changes by +0.87 and −0.78 GPa, which is a bulk modulus of 41.4 GPa. Each 1% of volume changes a by 0.36%, b by 0.42% and c by 0.27%, and the angles too.", "The r²SCAN gap changes by +12 meV when squeezed and by −10 meV when stretched, so dE/d ln V is −0.57 eV and dE/dP is 13.7 meV per GPa.", "The least direct gap changes by +10 meV when squeezed and by −9 meV when stretched, so its dE/d ln V is −0.48 eV and its dE/dP is 11.6 meV per GPa.", "The integral of the spin density's size, which is 0.09 μB per atom, changes by −0.50% when squeezed and by +0.52% when stretched, so d ln m/d ln V is 0.26.", "A slope of under 1 eV in the volume is within the method's error, so even its sign is unsure.", "The remaining notes are on the crystal's structure and ground state.", "Without a U, the gap in r²SCAN of a compound with moments on an open d shell can be several times too narrow."]}, "run_times": {"this_property": ["r²SCAN relaxation in a fixed cell, 9 runs (24 atoms, 112 k-points, spin-polarised): from 91 s (2 steps) to 4.2 min (4 steps) on 16 vCPUs (Intel Xeon), summing to 28 min.", "r²SCAN single point with band energies, 3 runs (24 atoms, 112 k-points, bands at 62 k-points, spin-polarised): 33 s to 2.0 min each on 16 vCPUs, summing to 4.3 min.", "Together these used 8.6 vCPU-hours."]}}